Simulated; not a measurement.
{"step": "CH2NCH2* → CH2N* + CH2*", "face": "TiN(100)", "about": "Part of a network of reactions for the thermal atomic layer deposition of TiN on itself. The slab was cut from the crystal at rev-vdW-DF2's lattice (a = 4.230 Å), and is 6.4 Å thick, with its lowest 50% of atoms held and N and Ti outermost. In rev-vdW-DF2 it had the lowest surface energy of 6 endings with the film's own formula, of 6 low-index faces that aren't polar, each in its smallest cell. In rev-vdW-DF2's tests of this slab with Cl, CO and an adatom, a finer k-mesh than the energies' moved an energy of adsorption by up to 0.03 eV (1.4%), a wider cell (where the site was the same) by 0.010 eV (0.5%), and more held layers by 0.12 eV (6.2%), where the percentages are of those energies' mean size. Its low work function can bring the program's warning of density in the vacuum, but 7.5 Å more vacuum moved the energies of NH₃, NH₂ and Br by under 0.001 eV (0.1% of their binding). Vibrations are taken on a rigid slab, so by the reduced mass the stretch of a bond to one of its N, other than H's, can be a quarter or more too low.", "method": "Plane-wave PAW DFT in our DFT code. rev-vdW-DF2 made the structures and vibrations, from starts that learned potentials proposed, and r²SCAN+rVV10, optB88-vdW and RPBE are single points on those structures. optB88-vdW is close kin to rev-vdW-DF2, so their agreement shows little, and RPBE has no dispersion, so it binds large fragments too weakly. A star marks what is adsorbed. Each fragment is alone in its cell on a clean face, where a film that grows is crowded and rough. Energies are electronic, with no zero-point energy unless they say so. The slab is Ti48N48, with its lowest 48 atoms held, in a cell of 1.07 nm² by 25 Å, with a dipole correction. Its k-mesh is 2×2 shifted for structures and 3×3 for energies, which are extrapolated from a Gaussian smearing of 0.2 eV. Each energy had a search for lower electronic states. rev-vdW-DF2's also tested for a magnet, and the other methods have spin only where it found one. Wavenumbers are with the slab held still, so by the reduced mass the stretch of a bond to one of its atoms is too low, by up to about half where that atom is much the lighter. Reactants and products are each at their lowest found, and apart, from runs that aren't among those timed here. Atoms count as bonded within 1.22 times the sum of their covalent radii plus 0.1 Å, and hollows of different stacking aren't told apart.", "search": "The learned potential PET-MAD began 18 scans and 40 guesses with the bonds half made, and refined the lowest, which it also tried at 24 other places. Another learned potential climbed from 32 copies of the lowest tops. DFT tried 3 of the lowest paths, and a lower one may exist. Moves between sites and conformers are taken to be faster than the step. One calculator jumped between all these structures, which is the likely cause of any warning on its trajectory's energy.", "known_errors": ["Against 15 barriers of small molecules on Ru, Rh, Ir and NiAl, derived from measurements (three are those of functionals that match molecular beams, one of them RPBE), the mean absolute error was 0.41 eV (46% of the mean size) in rev-vdW-DF2, 0.50 (55%) in r²SCAN+rVV10, 0.35 (39%) in optB88-vdW and 0.16 (18%) in RPBE. On average rev-vdW-DF2 put the 7 from the gas 0.56 eV (77%) too low, the 5 splittings on the surface 0.29 eV (31%) too low and the 3 recombinations 0.28 eV (22%) too high. In rev-vdW-DF2, 29 differences between them of over 0.2 eV (0.87 on average) were 58% off, and 86% had the right sign. So rev-vdW-DF2 missed our pass mark (0.2 eV and 25%, with differences under 50% off and 85% right in sign). RPBE met it. Trends between faces are barely tested. No measured case had a halogen, a precursor or a large ligand, or was on Mo or a silicide.", "A random 162 steps were searched again on PET-MAD alone, about three times as hard and from another seed. In rev-vdW-DF2 its top was over 0.1 eV lower (about 14% of a typical barrier) in 24, and that much higher in 11. Only 10 of the lower ones were converged saddles that lead to the products, and those were at most 0.5 eV lower.", "As a test of the program alone, VASP made r²SCAN+rVV10 single points on the same structures for 1099 steps of smaller fragments without spin. Its barriers differed from our DFT code's by a mean 0.004 eV (0.6% of their mean size), and by at most 0.03."], "outcome": "The top is a saddle that was converged on DFT's forces, with a negative curvature along its mode. DFT relaxations from its two sides gave the structures before and after it. Those could stop at 0.05 eV/Å, so either may be a shelf and no true minimum.", "top_above_the_reactants_eV": {"rev-vdW-DF2": 1.87, "r²SCAN+rVV10": 1.89, "optB88-vdW": 1.78, "RPBE": 1.74, "range": "0.15 eV, 8% of their mean size (0.11 eV without RPBE)"}, "reaction_energy_eV": {"rev-vdW-DF2": 1.09, "r²SCAN+rVV10": 1.09, "optB88-vdW": 1.1, "RPBE": 1.07, "range": "0.03 eV, 3% of their mean size (0.01 eV without RPBE)", "signs": "agree"}, "rates": {"about": "By transition-state theory, at kT/h over the highest in free energy of the top and the two sides, with no tunnelling, diffusion or count of equivalent paths. Where two fragments meet, a constant is per site, and is to be multiplied by both coverages. The adsorbate's atoms vibrate harmonically on a rigid slab, with imaginary modes and those under 50 cm⁻¹ raised to that, which understates the entropy of what is loosely bound.", "°C": [200, 300, 400], "forward": {"rev-vdW-DF2_zero_point_change_to_the_top_eV": -0.15, "rev-vdW-DF2_prefactor_over_the_top_at_300_°C_per_s": "4.5e+13", "log10_rate_constant_per_s": {"rev-vdW-DF2": [-4.8, -1.5, 0.9], "r²SCAN+rVV10": [-5.0, -1.6, 0.8], "optB88-vdW": [-3.8, -0.6, 1.6], "RPBE": [-3.4, -0.3, 1.9], "range": [1.6, 1.3, 1.1], "range_without_RPBE": [1.2, 1.0, 0.8]}}, "backward": {"rev-vdW-DF2_zero_point_change_to_the_top_eV": -0.04, "rev-vdW-DF2_prefactor_over_the_top_at_300_°C_per_s": "3.2e+12", "log10_rate_constant_per_s": {"rev-vdW-DF2": [4.6, 6.0, 7.0], "r²SCAN+rVV10": [4.3, 5.8, 6.8], "optB88-vdW": [5.6, 6.8, 7.7], "RPBE": [5.7, 7.0, 7.8], "range": [1.4, 1.2, 1.0], "range_without_RPBE": [1.3, 1.0, 0.9]}}}, "in_rev-vdW-DF2": {"apart": {"CH2NCH2*": "C to 1 Ti; N to 1 Ti", "CH2*": "C to 1 N and 1 Ti", "CH2N*": "N to 1 Ti"}, "along_the_path": {"before": {"eV_against_the_top_on_the_structures_mesh": -1.9, "parting_C1–N4_Å": 1.42, "bonded": "C to 1 Ti; N to 1 Ti"}, "top": {"eV_against_the_top_on_the_structures_mesh": 0.0, "parting_C1–N4_Å": 2.32, "bonded": "C to 1 Ti; N to 1 Ti"}, "after": {"eV_against_the_top_on_the_structures_mesh": -0.25, "parting_C1–N4_Å": 2.61, "bonded": "C to 2 Ti; N to 1 Ti"}}, "at_the_top": {"bonds_to_the_slab_Å": {"C1–Ti(s)": [2.09], "N4–Ti(s)": [1.93]}, "own_bonds_Å": {"C1–H2": 1.1, "C1–H3": 1.1, "N4–C5": 1.26, "C5–H6": 1.11, "C5–H7": 1.11}, "bader_charge_e": -0.94, "bader_charges_e": {"C1": -0.41, "H2": -0.0, "H3": -0.0, "N4": -1.21, "C5": 0.66, "H6": 0.01, "H7": 0.02}, "work_function_eV": {"clean": 3.17, "with_it": 3.38}, "d_band_centre_of_the_bonded_atoms_when_clean_eV": 0.79, "largest_move_of_a_slab_atom_Å": 0.35, "wavenumbers_cm-1": "303i 62 110 162 178 261 295 397 463 525 645 827 921 1092 1314 1413 1584 2853 2910 2941 3034", "structure_Å": "C1 0.00 0.00 2.07; H2 0.63 0.68 2.66; H3 -0.46 -0.76 2.72; N4 1.91 -1.33 2.12; C5 2.39 -1.45 3.28; H6 3.48 -1.45 3.46; H7 1.76 -1.55 4.18; Ti(s) -0.56 0.37 0.09; Ti(s) 1.85 -1.24 0.19"}}, "run_times": ["a search for a fragment's poses with the learned potential PET-MAD (103 atoms): 531 s on 16 vCPUs (AMD EPYC).", "a search for a step's saddles with the learned potential PET-MAD (103 atoms): 997 s on 16 vCPUs (AMD EPYC).", "rev-vdW-DF2 search for a saddle and its ends in our DFT code, with the learned potential PET-MAD choosing the steps, 2 runs (103 atoms): 507 to 597 s each on 16 vCPUs (AMD EPYC).", "rev-vdW-DF2 relaxation of a slab in our DFT code (96 atoms): 72 s on 16 vCPUs (Intel Xeon).", "rev-vdW-DF2 single point on a slab in our DFT code, with a search for lower electronic states, 3 runs (96 to 103 atoms): 53 to 978 s each on 16 vCPUs (AMD EPYC, Intel Xeon).", "r²SCAN+rVV10 single point on a slab in our DFT code, with a search for lower electronic states, 2 runs (96 to 103 atoms): 141 to 414 s each on 16 vCPUs (AMD EPYC, Intel Xeon).", "optB88-vdW single point on a slab in our DFT code, with a search for lower electronic states, 2 runs (96 to 103 atoms): 53 to 85 s each on 16 vCPUs (AMD EPYC, Intel Xeon).", "RPBE single point on a slab in our DFT code, with a search for lower electronic states, 2 runs (96 to 103 atoms): 50 to 125 s each on 16 vCPUs (AMD EPYC, Intel Xeon).", "searches for saddles and their ends with a learned potential, and not DFT (103 atoms): 8 s on one shared H100.", "rev-vdW-DF2 force constants of an adsorbate by finite differences in our DFT code, 2 runs (103 atoms): 287 to 410 s each on 16 vCPUs (AMD EPYC)."]}